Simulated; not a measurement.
{"formula": "CuMnAsO6", "space_group": "P-31c", "property": "magnetic ground state among collinear orders", "method": {"name": "r²SCAN+U (U = 1.7 eV on Mn)", "program": "dft", "known_error": "On oxides and halides with a U in our tests, it told rightly whether a magnet has a net moment or is an antiferromagnet in 158 of 184, missed measured ordered moments by 0.3 μB on average, and gave an order to 10 of 11 that really have none. Its competing phases and elements may have used one too. Put on one zero, their energies agreed within 0.13 meV per atom in nine of ten, but about one magnetic run in fifty ended in another state."}, "notes": ["The moments are spins alone, and a site's is that within a sphere whose radius is about 0.4 of its atom's shortest bond.", "The polarisation is averaged over about 0.1 eV.", "r²SCAN binds monovalent Cu in oxides too weakly against divalent Cu and the metal, by about 0.1 eV for each Cu atom in our test against measurement. So it makes Cu₂O unstable against CuO and Cu, though the real one is stable."], "caution": "Some of these results are doubtful; see the notes after them.", "values": {"magnetic_order": "ferrimagnetic", "kind_of_order_is_decided_in_this_method": true, "net_moment_μB_per_formula_unit": 1.0, "magnetisation_T": 0.14, "site_moments_μB": {"Cu": -0.99, "Mn": 2.5, "O": -0.14}, "spin_polarisation_at_fermi_level_percent": 100, "whole_band_gap_of_the_insulating_spin_eV": 2.88, "list_of_orders": [{"order": "the ground state's order (spins opposed in all of the Cu–Mn pairs at 3.50 Å and none of the Mn–Mn pairs at 5.08 Å)", "energy_meV_per_magnetic_atom": -60}, {"order": "spins opposed in 2/3 of the Cu–Mn pairs at 3.50 Å and 2/3 of the Mn–Mn pairs at 5.08 Å", "energy_meV_per_magnetic_atom": -48}, {"order": "spins opposed in half of the Cu–Mn pairs at 3.50 Å and all of the Mn–Mn pairs at 5.08 Å", "energy_meV_per_magnetic_atom": -45}, {"order": "parallel spins", "energy_meV_per_magnetic_atom": 0}]}, "structure": {"cell": {"a": 4.793, "c": 8.555}, "sites": [["Cu", "2b", 0, 0, 0], ["Mn", "2c", "1/3", "2/3", 0.25], ["As", "2d", "2/3", "1/3", 0.25], ["O", "12i", 0.0079, 0.3594, 0.6314]], "relaxed_in": "r²SCAN+U (U = 1.7 eV on Mn)", "starting_structure": "a calculated one from the Alexandria database"}, "ground_state": {"method": "r²SCAN+U", "program": "dft", "energy_above_hull_meV_per_atom": 66}, "notes_on_the_results": {"notes": ["By their coarse meshes of k-points, the list's energies can be several meV off.", "Spins are opposed in all of the Cu–Mn pairs at 3.50 Å and in none of the Cu–Cu pairs at 4.28 Å.", "This is the lowest state found from 14 collinear starts. The list's distances and energies, per Cu or Mn atom, are from rougher runs with fewer k-points, on the structure relaxed from parallel spins. With the two compared states relaxed and with the full k-points, this state lies 66 meV per Cu or Mn atom below parallel spins. The list leaves out further states, from −41 up.", "The Cu and Mn ions lie on a symmetry axis and, by a rough count from the net moment, may have their d level partly filled, and no run started from a Jahn–Teller distortion that alternates from ion to ion. So r²SCAN+U could have missed a gap that needs such a distortion, or an order of the orbitals or charges.", "The electrons with a U may settle in several states, and this is the lowest that a search found in this cell.", "It is a half-metal, with its gap in the minority spin.", "The crystal comes out as a metal with its U, which suits insulators: a U favours moments, and an order of charges or orbitals that would open a gap can be missed."]}}